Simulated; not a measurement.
{"formula": "NaPb2LaI8", "space_group": "P2/m", "property": "orbital make-up of the electronic states", "method": {"name": "r²SCAN+rVV10, with Löwdin's projections of the states", "program": "our DFT code", "known_error": "In our tests on 61 crystals, our DFT code and VASP agreed within 0.05 eV on a centre and 1 point on a share nine times in ten, but another choice of orbitals often changes a share by 10 to 60% of itself, and typically moves a centre by 0.1 eV, or by 0.3 for an early metal's d and 0.7 for a metal's p."}, "notes": ["Our DFT code projects the states on free atoms' orbitals, made orthogonal by Löwdin's method, and our own script averages over energy, so counts and shares are approximate.", "A shell's centre is the mean energy of the middle 80% of its filled states, over all its element's atoms, and its marks are the means around their 10% and 90% points. Its count includes its share of the bonds, so a formally empty shell has one too.", "Energies are from the valence-band top, and states are counted down to −12 eV, or −17 for Pb 6s, Pb 6p, La 5d and I 5p. A shell may have gaps between its marks, so its centre is a mean and needn't be a level. Weight in a distant band can pull a mark far out, and the centre too.", "The shares of the highest filled and the lowest empty state are means over any states that are degenerate with them. Those within 0.3 eV can differ, since a flatter band nearby can outweigh that state.", "The rest of the states lies in shells that aren't named, such as most elements' outer s, or in no orbital, as between the atoms. Most metals' empty p shells aren't projected on, so their neighbours' counts and shares take in part of that weight.", "The d shell of La is wide enough to take in part of the neighbours' states, so its weight in the filled states can be too high.", "The f shell of La is empty in the free atom, so its count is mixed in from other states, and its weight in the filled states depends much on the projection.", "r²SCAN puts the empty f levels of La too low, so their share of the lowest empty states can be too high.", "These states are calculated without spin–orbit coupling, which would split I 5p and Pb 6p.", "The remaining notes are on the crystal's structure and ground state.", "Without spin–orbit coupling, the gap in r²SCAN+rVV10 of a halide of Tl or Pb is typically about 10% too narrow.", "With spin–orbit coupling a gap in r²SCAN+rVV10 is usually too narrow, so it needn't be nearer the real one than the gap without."], "values": {"filled_shells": {"Pb 6s": {"electrons_per_atom": 2.0, "centre_eV": -6.84, "lower_mark_eV": -8.7, "upper_mark_eV": -1.5}, "Pb 6p": {"electrons_per_atom": 1.6, "centre_eV": null, "lower_mark_eV": null, "upper_mark_eV": -1.4}, "La 5d": {"electrons_per_atom": 1.7, "centre_eV": null, "lower_mark_eV": null, "upper_mark_eV": -0.9}, "La 4f": {"electrons_per_atom": 0.2, "centre_eV": -0.97, "lower_mark_eV": -3.0, "upper_mark_eV": -0.4}, "I 5p": {"electrons_per_atom": 5.4, "centre_eV": -1.36, "lower_mark_eV": -2.6, "upper_mark_eV": -0.4}}, "shares_within_0.3_eV_of_the_valence_band_top_percent": {"I 5p": 88, "Pb 6s": 9, "La 5d": 1, "Pb 6p": 1, "La 4f": 1, "the rest": 1}, "shares_within_0.3_eV_of_the_conduction_band_bottom_percent": {"La 4f": 78, "Pb 6p": 9, "La 5d": 8, "I 5p": 2, "the rest": 3}, "shares_of_the_highest_filled_state_percent": {"I 5p": 88, "Pb 6s": 11}, "shares_of_the_lowest_empty_state_percent": {"La 5d": 49, "Pb 6p": 41, "I 5p": 2, "the rest": 8}}, "structure": {"cell": {"a": 7.201, "b": 9.278, "c": 7.741, "beta": 90.47}, "sites": [["Na", "1a", 0, 0, 0], ["Pb", "2l", 0.5, 0.2393, 0.5], ["La", "1b", 0, 0.5, 0], ["I", "2m", 0.2439, 0, 0.6546], ["I", "2n", 0.2379, 0.5, 0.6558], ["I", "4o", 0.2531, 0.2499, 0.1495]], "relaxed_in": "r²SCAN+rVV10", "starting_structure": "a calculated one from the Alexandria database"}, "ground_state": {"method": "r²SCAN+rVV10", "program": "our DFT code", "energy_above_hull_meV_per_atom": 56, "magnetic_order": "none"}, "notes_on_the_results": {"notes": ["Part of Pb 6p lies far down, among the s bands, which pull its lower mark down to −11.3 eV, and can pull its centre too, which comes out at −3.23 eV, so neither is given as a value.", "Part of La 5d lies far down, among the s bands, which pull its lower mark down to −10.1 eV, and can pull its centre too, which comes out at −2.53 eV, so neither is given as a value."]}, "run_times": {"this_property": ["Our DFT code, r²SCAN+rVV10 single point with density of states (12 atoms, 48 k-points, 336-point k-mesh for the density of states): 83 s on 16 vCPUs (Intel Xeon)."]}}